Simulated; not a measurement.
{"material": "W(110) on HfO₂(−111) (baddeleyite structure)", "family": "metal films on oxides and halides", "design": {"metal": "W(110)", "substrate": "HfO2(-111)"}, "interface": "W(110) on HfO₂(−111) (baddeleyite structure)", "metal_structure": "bcc", "model": "A clean film on a clean face, at 0 K. It is strained to a common cell with at least six of its atoms to a layer, and never to a smaller one or a multiple of that, even where the two lattices match, so it usually meets the face at many different sites. The work of adhesion is the work to part them, or twice the metal's surface energy if that is less. The contact angle follows from it by the Young–Dupré equation.", "method": "r²SCAN+rVV10 with PAW at 450 eV, in the DFT code. The learned potential PET-MAD searched for the face's reconstruction and the film's placing, and DFT relaxed the lowest that it found, with the ceramic's lower half held and the film's outer layers rigid. There is no dipole correction. Each material's crystal and surface energy, and an insulator's band edges, were calculated once beforehand, and aren't among this design's timed runs.", "check_against_measurements": {"summary": "The work of adhesion was compared with published wetting, mostly read at second hand (Harding 1970, Ogino 1973, Li 1992, Gladkikh 2015, and others). Nearly all is of liquid drops, whose works were divided by 0.78, the median ratio of the liquids' measured tensions to the calculated surface energies. On 46 pairs, changes were 0.73 J/m² off, against 0.84 for predicting none, but changes of substrate alone were no better than predicting none, and Fe, Co and Ni on silica came out about 1 J/m² too low. So the least change is supported only for a change of metal. A single contact angle, fitted to all pairs, does better, at 0.60. Pairs that reacted in the laboratory were left out, though some are allowed here, such as Ti on MgO. The angle was not scored, and the height and the barrier are unchecked. Three pairs that were found later, on Y₂O₃ and BaTiO₃, were missed by 0.4 to 0.6 J/m², and leave those figures nearly as they are. Only 16 of the listed crystals were compared, so the rest are unchecked, as are films of Sb, Bi and compounds.", "properties": {"work of adhesion": {"bar": "missed, with an error in a change of 0.73 J/m² where at most 0.45 was allowed, and 73% of signs right where 80% were needed", "least_change_taken_as_resolved": "0.8 J/m²"}}, "failed": {"a work of adhesion's change between two substrates": "an error in a change of 0.68 J/m², against a bar of 0.45 and 0.60 for predicting no change"}}, "work_of_adhesion_J_per_m2": 1.93, "work_to_part_J_per_m2": 1.93, "work_to_part_before_sides_relax_J_per_m2": 2.91, "work_to_part_by_PET_MAD_J_per_m2": 1.32, "contact_angle_degrees": 120, "metal_surface_energy_J_per_m2": 3.91, "ceramic_surface_energy_mean_of_both_faces_J_per_m2": 1.49, "first_layer_above_highest_ceramic_atom_angstrom": 1.56, "first_layer_to_nearest_ceramic_atom": {"W–O": {"least_angstrom": 1.96, "mean_angstrom": 2.29}, "W–Hf": {"least_angstrom": 2.81, "mean_angstrom": 3.1}}, "in_the_top_angstrom_of_a_cell_of_the_bare_face": "4 O and 1 Hf", "area_angstrom2": 87.3, "film_principal_strains": [0.0611, -0.0297], "angle_as_laid_between_film_shortest_in_plane_bond_and_face_shortest_repeat_degrees": 51.6, "k_mesh": [4, 2, 1], "electron_barrier_with_HSE06_edges_eV": 1.85, "ceramic_HSE06_gap_on_its_mesh_eV": 5.71, "barrier_range_over_the_middle_atoms_eV": 0.9, "barrier_definition": "The bulk's HSE06 conduction edge, lined up on the electrostatic potential at the slab's middle atoms, less the slab's r²SCAN+rVV10 Fermi level. The range is the span of those atoms' line-ups. That span is between single sites of a thin, relaxed slab, and isn't the mean's error. In 173 test designs the innermost atoms alone moved the mean by at most about 0.25 eV.", "bulk_HSE06_and_r2SCAN_edges_seconds_on_16_CPUs": 60, "crystals": ["HfO₂ is indexed in P21/c, with a = 5.092 Å, b = 5.184 Å, c = 5.259 Å, β = 99.3°, as DFT relaxed it."], "structure_relaxed_by_PET_MAD": {"cell_angstrom": [[6.702, 0.0, 0.0], [-0.258, 13.026, 0.0], [0.0, 0.0, 28.026]], "elements": ["O", "O", "O", "O", "O", "O", "Hf", "Hf", "O", "O", "Hf", "Hf", "Hf", "Hf", "O", "O", "Hf", "Hf", "O", "O", "O", "O", "O", "O", "O", "O", "O", "O", "O", "O", "Hf", "Hf", "O", "O", "Hf", "Hf", "Hf", "Hf", "O", "O", "Hf", "Hf", "O", "O", "O", "O", "O", "O", "O", "O", "O", "O", "O", "O", "Hf", "Hf", "O", "O", "Hf", "Hf", "Hf", "Hf", "O", "O", "Hf", "Hf", "O", "O", "O", "O", "O", "O", "W", "W", "W", "W", "W", "W", "W", "W", "W", "W", "W", "W", "W", "W", "W", "W", "W", "W", "W", "W", "W", "W", "W", "W", "W", "W", "W", "W", "W", "W", "W", "W", "W", "W", "W", "W", "W", "W", "W", "W", "W", "W", "W", "W", "W", "W", "W", "W"], "positions_angstrom": [[1.703, 1.59, 5.5], [4.925, 8.103, 5.5], [4.651, 2.442, 5.941], [1.171, 8.955, 5.941], [3.186, 5.781, 6.031], [6.408, 12.294, 6.031], [6.648, 1.502, 6.378], [3.168, 8.015, 6.378], [0.093, 3.618, 6.38], [3.315, 10.131, 6.38], [4.805, 4.388, 6.647], [1.325, 10.902, 6.647], [1.404, 5.097, 6.925], [4.626, 11.61, 6.925], [6.168, 5.974, 6.684], [2.688, 12.487, 6.684], [3.057, 1.513, 6.936], [6.279, 8.026, 6.936], [2.854, 3.661, 7.434], [6.076, 10.174, 7.434], [5.052, 0.548, 7.64], [1.572, 7.061, 7.64], [1.117, 1.445, 7.983], [4.339, 7.959, 7.983], [5.04, 4.091, 8.615], [1.56, 10.605, 8.615], [1.119, 4.788, 8.985], [4.341, 11.302, 8.985], [3.332, 1.727, 9.221], [-0.148, 8.24, 9.221], [3.088, 3.913, 9.527], [6.31, 10.426, 9.527], [3.292, 5.942, 9.63], [-0.188, 12.456, 9.63], [4.828, 0.314, 9.787], [1.348, 6.828, 9.787], [1.358, 0.984, 9.957], [4.58, 7.497, 9.957], [6.152, 1.877, 10.122], [2.653, 8.372, 10.085], [6.304, 3.891, 10.239], [2.83, 10.384, 10.21], [6.062, 6.075, 10.562], [2.646, 12.584, 10.557], [1.624, 3.016, 10.819], [4.792, 9.505, 10.793], [4.382, 3.745, 11.173], [0.924, 10.165, 11.081], [1.474, 6.605, 11.828], [4.756, 13.177, 11.864], [1.319, 0.725, 12.18], [4.345, 7.27, 12.172], [6.601, 4.211, 12.368], [3.016, 10.731, 12.374], [6.282, 6.367, 12.66], [2.926, 12.836, 12.687], [3.415, 1.837, 13.416], [6.313, 8.383, 13.391], [1.444, 2.739, 12.966], [4.44, 9.309, 12.992], [4.745, 3.437, 13.206], [1.006, 9.967, 13.116], [2.687, 4.314, 13.412], [5.854, 10.874, 12.89], [2.821, 6.396, 13.388], [6.16, 12.849, 13.389], [6.302, 2.001, 13.579], [2.433, 8.509, 13.592], [4.869, 5.461, 14.024], [1.297, 11.93, 14.018], [0.9, 5.99, 14.202], [4.22, 12.353, 14.32], [5.113, 17.422, 15.958], [7.02, 19.676, 16.033], [5.16, 13.117, 16.037], [6.704, 15.278, 15.697], [8.57, 17.394, 15.738], [3.763, 19.636, 15.943], [5.678, 8.791, 15.756], [7.231, 10.912, 15.935], [8.465, 13.172, 15.928], [3.408, 15.294, 15.843], [9.032, 8.746, 15.73], [3.87, 10.867, 15.899], [3.542, 17.436, 18.06], [5.256, 19.639, 18.099], [3.581, 13.123, 18.082], [5.266, 15.281, 18.078], [6.925, 17.431, 18.03], [8.637, 19.623, 18.064], [3.811, 8.756, 18.068], [5.418, 10.918, 18.061], [7.015, 13.134, 18.068], [8.611, 15.317, 18.052], [7.152, 8.778, 18.075], [8.793, 10.908, 18.046], [5.263, 17.453, 20.291], [6.896, 19.624, 20.291], [5.349, 13.11, 20.291], [6.982, 15.282, 20.291], [8.614, 17.453, 20.291], [3.545, 19.624, 20.291], [5.435, 8.768, 20.291], [7.068, 10.939, 20.291], [8.7, 13.11, 20.291], [3.631, 15.282, 20.291], [8.786, 8.768, 20.291], [3.717, 10.939, 20.291], [3.588, 17.453, 22.526], [5.22, 19.624, 22.526], [3.674, 13.11, 22.526], [5.306, 15.282, 22.526], [6.939, 17.453, 22.526], [8.571, 19.624, 22.526], [3.76, 8.768, 22.526], [5.392, 10.939, 22.526], [7.025, 13.11, 22.526], [8.657, 15.282, 22.526], [7.111, 8.768, 22.526], [8.743, 10.939, 22.526]]}, "structure_relaxed_by_DFT": {"cell_angstrom": [[6.702, 0.0, 0.0], [-0.258, 13.026, 0.0], [0.0, 0.0, 28.026]], "elements": ["O", "O", "O", "O", "O", "O", "Hf", "Hf", "O", "O", "Hf", "Hf", "Hf", "Hf", "O", "O", "Hf", "Hf", "O", "O", "O", "O", "O", "O", "O", "O", "O", "O", "O", "O", "Hf", "Hf", "O", "O", "Hf", "Hf", "Hf", "Hf", "O", "O", "Hf", "Hf", "O", "O", "O", "O", "O", "O", "O", "O", "O", "O", "O", "O", "Hf", "Hf", "O", "O", "Hf", "Hf", "Hf", "Hf", "O", "O", "Hf", "Hf", "O", "O", "O", "O", "O", "O", "W", "W", "W", "W", "W", "W", "W", "W", "W", "W", "W", "W", "W", "W", "W", "W", "W", "W", "W", "W", "W", "W", "W", "W", "W", "W", "W", "W", "W", "W", "W", "W", "W", "W", "W", "W", "W", "W", "W", "W", "W", "W", "W", "W", "W", "W", "W", "W"], "positions_angstrom": [[1.703, 1.59, 5.5], [4.925, 8.103, 5.5], [4.651, 2.442, 5.941], [1.171, 8.955, 5.941], [3.186, 5.781, 6.031], [6.408, 12.294, 6.031], [6.648, 1.502, 6.378], [3.168, 8.015, 6.378], [0.093, 3.618, 6.38], [3.315, 10.131, 6.38], [4.805, 4.388, 6.647], [1.325, 10.902, 6.647], [1.404, 5.097, 6.925], [4.626, 11.61, 6.925], [6.168, 5.974, 6.684], [2.688, 12.487, 6.684], [3.057, 1.513, 6.936], [6.279, 8.026, 6.936], [2.854, 3.661, 7.434], [6.076, 10.174, 7.434], [5.052, 0.548, 7.64], [1.572, 7.061, 7.64], [1.117, 1.445, 7.983], [4.339, 7.959, 7.983], [5.04, 4.091, 8.615], [1.56, 10.605, 8.615], [1.119, 4.788, 8.985], [4.341, 11.302, 8.985], [3.332, 1.727, 9.221], [-0.148, 8.24, 9.221], [3.088, 3.913, 9.527], [6.31, 10.426, 9.527], [3.292, 5.942, 9.63], [-0.188, 12.456, 9.63], [4.828, 0.314, 9.787], [1.348, 6.828, 9.787], [1.358, 0.984, 9.957], [4.58, 7.497, 9.957], [6.143, 1.881, 10.1], [2.645, 8.375, 10.06], [6.304, 3.891, 10.244], [2.828, 10.38, 10.218], [6.054, 6.073, 10.52], [2.631, 12.58, 10.519], [1.618, 3.017, 10.795], [4.787, 9.508, 10.758], [4.374, 3.764, 11.153], [0.917, 10.17, 11.066], [1.467, 6.59, 11.793], [4.744, 13.148, 11.828], [1.313, 0.726, 12.146], [4.333, 7.264, 12.139], [6.592, 4.203, 12.339], [3.005, 10.714, 12.344], [6.265, 6.369, 12.638], [2.911, 12.832, 12.673], [3.42, 1.838, 13.317], [6.309, 8.382, 13.315], [1.441, 2.741, 12.962], [4.436, 9.312, 12.993], [4.752, 3.424, 13.185], [1.006, 9.963, 13.107], [2.687, 4.31, 13.371], [5.85, 10.868, 12.871], [2.818, 6.394, 13.373], [6.143, 12.852, 13.387], [6.287, 1.982, 13.52], [2.4, 8.482, 13.536], [4.872, 5.455, 13.991], [1.29, 11.941, 13.988], [0.884, 6.012, 14.131], [4.193, 12.335, 14.275], [5.165, 17.38, 15.904], [7.02, 19.602, 15.98], [5.188, 13.074, 16.019], [6.741, 15.23, 15.686], [8.609, 17.332, 15.722], [3.776, 19.588, 15.903], [5.685, 8.746, 15.719], [7.208, 10.863, 15.894], [8.522, 13.124, 15.915], [3.466, 15.256, 15.806], [9.038, 8.712, 15.69], [3.877, 10.814, 15.832], [3.584, 17.401, 18.016], [5.278, 19.59, 18.069], [3.616, 13.074, 18.054], [5.29, 15.247, 18.022], [6.966, 17.396, 18.0], [8.636, 19.58, 18.024], [3.827, 8.711, 18.004], [5.421, 10.878, 18.016], [7.043, 13.086, 18.04], [8.637, 15.265, 18.004], [7.184, 8.733, 18.012], [8.797, 10.869, 18.005], [5.286, 17.41, 20.242], [6.918, 19.582, 20.242], [5.372, 13.068, 20.242], [7.004, 15.239, 20.242], [8.637, 17.41, 20.242], [3.567, 19.582, 20.242], [5.458, 8.726, 20.242], [7.09, 10.897, 20.242], [8.723, 13.068, 20.242], [3.653, 15.239, 20.242], [8.809, 8.726, 20.242], [3.739, 10.897, 20.242], [3.61, 17.41, 22.477], [5.243, 19.582, 22.477], [3.696, 13.068, 22.477], [5.329, 15.239, 22.477], [6.961, 17.41, 22.477], [8.594, 19.582, 22.477], [3.782, 8.726, 22.477], [5.415, 10.897, 22.477], [7.047, 13.068, 22.477], [8.68, 15.239, 22.477], [7.133, 8.726, 22.477], [8.766, 10.897, 22.477]]}, "run_times": ["search of a film's placings with PET-MAD (120 atoms): 85 s on 16 vCPUs (Intel Xeon).", "r²SCAN+rVV10 relaxation of a slab, 5 runs (48 to 120 atoms): 24 to 1,304 s each on 16 vCPUs (AMD EPYC, Intel Xeon).", "r²SCAN+rVV10 levels of a slab (120 atoms): 89 s on 16 vCPUs (AMD EPYC)."]}